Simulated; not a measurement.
{"material": "LaScO₃/SrZr₀.₂₅Sn₀.₇₅O₃ on LaScO₃(001)", "family": "junctions of perovskite oxides", "design": {"substrate": "LaScO3", "face": "001", "first": "LaScO3", "second": "SrZr0.25Sn0.75O3"}, "junction": "LaScO₃/SrZr₀.₂₅Sn₀.₇₅O₃ on LaScO₃(001)", "structure": "perovskite", "substrate": "LaScO₃", "face": "(001)", "method": {"program": "dft", "version": "0.2.0 for most permittivities and relaxations of superlattices", "settings": "PAW at 520 eV. Each layer is relaxed in r²SCAN as a strained bulk crystal. Its band edges are those of a dielectric-dependent hybrid, which is PBE0 with its share of exact exchange set once to the inverse of the layer's electronic permittivity in r²SCAN. r²SCAN adds the shifts from a finer k-mesh and from spin–orbit coupling. The potentials at the atoms of an r²SCAN superlattice line up the two layers, whose middles are held while the interfaces relax, and the barriers are the mean of its two interfaces'."}, "check_against_measurements": {"summary": "The barrier for holes was compared with five measured junctions (Schafranek et al., 2011; Treske et al., 2015; Baniecki et al., 2017; Kim et al., 2019; Hoffmann et al., 2026), which are too few for a verdict. Two of the five are photoemission values that their authors think 0.3 and 0.4 eV too small, and two more junctions were left out since laboratories disagree. Its mean error was 0.58 eV in a value, more than the measured values' mean size of 0.34 eV, and 0.43 eV in a change between two junctions, which beats predicting no change (0.73 eV) only through one of the five. Two barriers calculated as 1.1 eV were measured as 0.16 and 0.30 eV, and one calculated as −0.54 eV as 0.15 eV. HSE06, which hadn't been chosen beforehand, did better on the same five, with 0.37 eV in a value and 0.16 eV in a change. The barrier for electrons did worse than predicting no change, with a mean error of 1.2 eV on six junctions, whose values were derived from valence offsets and gaps, or from tunnelling fits that their authors call underestimates (Kim et al., 2017 and 2019; Cho et al., 2021). Alloys and the gaps are unchecked.", "properties": {"barrier for holes": {"bar": "missed, with too few cases, an error in a change of 0.43 eV, against a bar of 0.35 and 0.73 for predicting no change, and an error in a value of 0.58 eV, against a bar of 0.17", "least_change_taken_as_resolved": "0.75 eV"}}, "failed": {"barrier for electrons": "an error in a change of 0.83 eV, against a bar of 0.13 and 0.27 for predicting no change"}}, "warnings": "An alloy is one small ordered cell, the interfaces are undoped, and the atoms don't vibrate. Whether a layer could be grown, or would relax its strain, separate or take another structure, is untested. Each bulk layer keeps a centre of inversion, so a ferroelectric is calculated unpolarised. The superlattice's free planes can polarise. In five junctions with a titanate, barring their moves in the plane changed the r²SCAN line-up by up to 0.05 eV. Relaxed in the DFT code's r²SCAN, eleven alloys' lattice constants lay from 0.1% below to 0.8% above the interpolated ones, so an alloy's strains can be out by that much. Two B cations in equal amounts are in rock-salt order, whose gap may be far from a random alloy's. The layers share an AO plane at one interface and a BO₂ plane at the other, and the barriers are the mean of the two. Those planes leave no charge even where the cations' valences differ, so any electron gas is left out.", "definitions": "The barrier for electrons is the second layer's conduction edge less the first's, and that for holes is the first's valence edge less the second's. Of the four methods, the last is the result, and the only one that the check against measurements speaks of. The substrate only sets the lattice in the plane. Strain is positive under tension, against a lattice that in an alloy is interpolated linearly between calculated ones.", "barriers_from_the_first_layer_into_the_second_eV": {"r²SCAN": {"electrons": -1.056, "holes": 0.263}, "HSE06": {"electrons": -1.53, "holes": 0.355}, "dielectric-dependent hybrid": {"electrons": -1.393, "holes": 0.572}, "that hybrid with spin–orbit coupling": {"electrons": -1.396, "holes": 0.584}}, "calculated_alignment": "staggered (type II)", "layers": [{"material": "LaScO₃", "is_an_ordered_model_of_an_alloy": false, "strains_along_the_cell_vectors_in_the_plane_percent": [0.0, 0.0], "principal_strains_in_the_plane_percent": [0.0, 0.0], "strain_along_the_growth_percent": -0.12, "mean_bonds_A": {"Sc–O": 2.104}, "mean_B_O_B_angles_degrees": {"in the plane": 149.3, "across the plane": 147.5}, "electronic_permittivity_r2scan": 4.64, "share_of_exact_exchange": 0.216, "orbitals_of_the_edges_r2scan": {"valence": {"O 2p": 0.96, "La 5p": 0.011, "La 5d": 0.019, "La 4f": 0.006}, "conduction": {"O 2p": 0.022, "Sc 3d": 0.63, "La 5d": 0.099, "La 4f": 0.249}}, "gap_eV": {"r²SCAN": 4.437, "HSE06": 5.776, "dielectric-dependent hybrid": 6.172, "that hybrid with spin–orbit coupling": 6.168}, "structure_before_relaxing_A": {"symbols": ["O", "O", "O", "O", "O", "O", "O", "O", "O", "O", "O", "O", "Sc", "Sc", "Sc", "Sc", "La", "La", "La", "La"], "cell": [[5.733, 0.0, 0.0], [0.0, 5.733, 0.0], [0.0, 0.0, 8.107]], "positions": [[1.289925, 1.576575, -0.202692], [4.156425, 1.289925, 0.202692], [1.576575, 4.443075, -0.202692], [4.443075, 4.156425, 0.202692], [0.286626, 0.0, 2.02675], [2.579874, 2.8665, 2.02675], [1.289925, 1.576575, 4.256192], [4.156425, 1.289925, 3.850808], [1.576575, 4.443075, 4.256192], [4.443075, 4.156425, 3.850808], [-0.286626, 0.0, 6.08025], [3.153126, 2.8665, 6.08025], [0.0, 0.0, 0.0], [2.8665, 2.8665, 0.0], [0.0, 0.0, 4.0535], [2.8665, 2.8665, 4.0535], [2.8665, 0.0, 2.02675], [0.0, 2.8665, 2.02675], [2.8665, 0.0, 6.08025], [0.0, 2.8665, 6.08025]]}, "structure_after_relaxing_A": {"symbols": ["O", "O", "O", "O", "O", "O", "O", "O", "O", "O", "O", "O", "Sc", "Sc", "Sc", "Sc", "La", "La", "La", "La"], "cell": [[5.733, 0.0, 0.0], [0.0, 5.733, 0.0], [0.0, 0.0, 8.097501]], "positions": [[1.182107, 1.69116, 7.6738], [4.048607, 1.17534, 0.423701], [1.684393, 4.55766, 7.6738], [4.550893, 4.04184, 0.423701], [0.56364, 0.175148, 2.024375], [2.30286, 3.041648, 2.024375], [1.182107, 1.69116, 4.472452], [4.048607, 1.17534, 3.625049], [1.684393, 4.55766, 4.472452], [4.550893, 4.04184, 3.625049], [5.16936, -0.175148, 6.073126], [3.43014, 2.691352, 6.073126], [0.0, 0.0, -0.0], [2.8665, 2.8665, -0.0], [0.0, 0.0, 4.048751], [2.8665, 2.8665, 4.048751], [2.921745, -0.229547, 2.024375], [-0.055245, 2.636953, 2.024375], [2.811255, 0.229547, 6.073126], [0.055245, 3.096047, 6.073126]]}}, {"material": "SrZr₀.₂₅Sn₀.₇₅O₃", "is_an_ordered_model_of_an_alloy": true, "strains_along_the_cell_vectors_in_the_plane_percent": [-0.21, -0.21], "principal_strains_in_the_plane_percent": [-0.21, -0.21], "strain_along_the_growth_percent": 0.13, "mean_bonds_A": {"Zr–O": 2.083, "Sn–O": 2.061}, "mean_B_O_B_angles_degrees": {"in the plane": 158.2, "across the plane": 158.5}, "electronic_permittivity_r2scan": 3.98, "share_of_exact_exchange": 0.251, "orbitals_of_the_edges_r2scan": {"valence": {"O 2p": 0.992, "Sr 4p": 0.005}, "conduction": {"O 2s": 0.231, "O 2p": 0.203, "Zr 5s": 0.027, "Zr 4d": 0.008, "Sn 5s": 0.405, "Sr 4s": 0.008, "Sr 5s": 0.114}}, "gap_eV": {"r²SCAN": 3.643, "HSE06": 4.601, "dielectric-dependent hybrid": 5.351, "that hybrid with spin–orbit coupling": 5.356}, "structure_before_relaxing_A": {"symbols": ["O", "O", "O", "O", "O", "O", "O", "O", "O", "O", "O", "O", "Zr", "Sn", "Sn", "Sn", "Sr", "Sr", "Sr", "Sr"], "cell": [[5.733, 0.0, 0.0], [0.0, 5.733, 0.0], [0.0, 0.0, 8.1352]], "positions": [[1.289925, 1.576575, -0.203371], [4.156425, 1.289925, 0.203371], [1.576575, 4.443075, -0.203371], [4.443075, 4.156425, 0.203371], [0.286662, 0.0, 2.0338], [2.579838, 2.8665, 2.0338], [1.289925, 1.576575, 4.270971], [4.156425, 1.289925, 3.864228], [1.576575, 4.443075, 4.270971], [4.443075, 4.156425, 3.864228], [-0.286662, 0.0, 6.1014], [3.153162, 2.8665, 6.1014], [0.0, 0.0, 0.0], [2.8665, 2.8665, 0.0], [0.0, 0.0, 4.0676], [2.8665, 2.8665, 4.0676], [2.8665, 0.0, 2.0338], [0.0, 2.8665, 2.0338], [2.8665, 0.0, 6.1014], [0.0, 2.8665, 6.1014]]}, "structure_after_relaxing_A": {"symbols": ["O", "O", "O", "O", "O", "O", "O", "O", "O", "O", "O", "O", "Zr", "Sn", "Sn", "Sn", "Sr", "Sr", "Sr", "Sr"], "cell": [[5.733, 0.0, 0.0], [0.0, 5.733, 0.0], [-0.003464, 0.019579, 8.135217]], "positions": [[1.246187, 1.659448, 7.865626], [4.089411, 1.246798, 0.271161], [1.640125, 4.505781, 7.864055], [4.483349, 4.093131, 0.269591], [0.361826, 0.071751, 2.055603], [2.471656, 2.955845, 2.043515], [1.250474, 1.625239, 4.359649], [4.113626, 1.262814, 3.768926], [1.61591, 4.489764, 4.366291], [4.479062, 4.12734, 3.775568], [5.367711, -0.052172, 6.079614], [3.25788, 2.796734, 6.091701], [-0.0, -0.0, 0.0], [2.8665, 2.8665, 0.0], [-0.001732, 0.009789, 4.067608], [2.864768, 2.876289, 4.067608], [2.889731, -0.147856, 2.049262], [-0.03747, 2.727949, 2.052578], [2.839805, 0.167435, 6.085955], [0.034006, 3.02463, 6.082639]]}}], "superlattice": {"thicknesses_A": {"LaScO₃": 22.3, "SrZr₀.₂₅Sn₀.₇₅O₃": 26.4}, "atoms_held": [1, 3, 6, 8, 11, 14, 17, 20, 23, 26, 29, 31, 34, 36, 39, 42, 45, 48, 51, 53, 56, 59, 63, 66, 70, 73, 76, 79, 82, 85, 89, 92, 95, 98, 102, 105, 108, 111, 115, 118], "structure_before_relaxing_A": {"symbols": ["O", "O", "O", "O", "O", "O", "O", "O", "O", "O", "O", "O", "O", "O", "O", "O", "O", "O", "O", "O", "O", "O", "O", "O", "O", "O", "O", "O", "O", "O", "O", "O", "O", "Sc", "Sc", "Sc", "Sc", "Sc", "Sc", "Sc", "Sc", "Sc", "Sc", "Sc", "La", "La", "La", "La", "La", "La", "La", "La", "La", "La", "La", "O", "O", "O", "O", "O", "O", "O", "O", "O", "O", "O", "O", "O", "O", "O", "O", "O", "O", "O", "O", "O", "O", "O", "O", "O", "O", "O", "O", "O", "O", "O", "O", "O", "O", "O", "O", "O", "O", "O", "Zr", "Zr", "Zr", "Sn", "Sn", "Sn", "Sn", "Sn", "Sn", "Sn", "Sn", "Sn", "Sn", "Sr", "Sr", "Sr", "Sr", "Sr", "Sr", "Sr", "Sr", "Sr", "Sr", "Sr", "Sr", "Sr"], "cell": [[5.733, 0.0, 0.0], [0.0, 5.733, 0.0], [-0.011258, 0.063632, 48.707583]], "positions": [[1.170849, 1.754792, 48.283882], [1.182107, 1.69116, 7.6738], [1.182107, 1.69116, 15.771301], [4.048607, 1.17534, 8.521202], [4.048607, 1.17534, 16.618703], [1.673135, 4.621292, 48.283882], [1.684393, 4.55766, 7.6738], [1.684393, 4.55766, 15.771301], [4.550893, 4.04184, 8.521202], [4.550893, 4.04184, 16.618703], [0.56364, 0.175148, 2.024375], [0.56364, 0.175148, 10.121876], [0.56364, 0.175148, 18.219377], [2.30286, 3.041648, 2.024375], [2.30286, 3.041648, 10.121876], [2.30286, 3.041648, 18.219377], [1.182107, 1.69116, 4.472452], [1.182107, 1.69116, 12.569953], [1.182107, 1.69116, 20.667454], [4.048607, 1.17534, 3.625049], [4.048607, 1.17534, 11.72255], [4.048607, 1.17534, 19.820051], [1.684393, 4.55766, 4.472452], [1.684393, 4.55766, 12.569953], [1.684393, 4.55766, 20.667454], [4.550893, 4.04184, 3.625049], [4.550893, 4.04184, 11.72255], [4.550893, 4.04184, 19.820051], [5.16936, 5.557852, 6.073126], [5.16936, 5.557852, 14.170627], [3.43014, 2.691352, 6.073126], [3.43014, 2.691352, 14.170627], [3.43014, 2.691352, 22.268128], [-0.0, -0.0, -0.0], [-0.0, 5.733, 8.097501], [-0.0, 5.733, 16.195002], [2.8665, 2.8665, 8.097501], [2.8665, 2.8665, 16.195002], [-0.0, 5.733, 4.048751], [-0.0, 5.733, 12.146252], [-0.0, 5.733, 20.243753], [2.8665, 2.8665, 4.048751], [2.8665, 2.8665, 12.146252], [2.8665, 2.8665, 20.243753], [2.921745, 5.503453, 2.024375], [2.921745, 5.503453, 10.121876], [2.921745, 5.503453, 18.219377], [5.677755, 2.636953, 2.024375], [5.677755, 2.636953, 10.121876], [5.677755, 2.636953, 18.219377], [2.811255, 0.229547, 6.073126], [2.811255, 0.229547, 14.170627], [0.055245, 3.096047, 6.073126], [0.055245, 3.096047, 14.170627], [0.055245, 3.096047, 22.268128], [1.248785, 1.644764, 24.032341], [1.245321, 1.664343, 32.167558], [1.241857, 1.683922, 40.302775], [4.088545, 1.251693, 24.573093], [4.085081, 1.271272, 32.70831], [4.081617, 1.290851, 40.843527], [4.089411, 1.246798, 0.271161], [1.642723, 4.491097, 24.03077], [1.639259, 4.510676, 32.165987], [1.635795, 4.530255, 40.301204], [4.482483, 4.098026, 24.571523], [4.479019, 4.117605, 32.70674], [4.475555, 4.137184, 40.841957], [4.483349, 4.093131, 0.269591], [0.36096, 0.076646, 26.357535], [0.357496, 0.096225, 34.492752], [0.354032, 0.115804, 42.627969], [2.47079, 2.96074, 26.345447], [2.467326, 2.980319, 34.480664], [2.463862, 2.999898, 42.615881], [1.249608, 1.630134, 28.661581], [1.246144, 1.649713, 36.796798], [1.24268, 1.669292, 44.932015], [4.11276, 1.267709, 28.070858], [4.109296, 1.287288, 36.206075], [4.105832, 1.306867, 44.341292], [1.615044, 4.494659, 28.668223], [1.61158, 4.514238, 36.80344], [1.608116, 4.533817, 44.938657], [4.478196, 4.132235, 28.0775], [4.474732, 4.151814, 36.212717], [4.471268, 4.171393, 44.347934], [5.370309, 5.666144, 22.246329], [5.366845, 5.685723, 30.381546], [5.363381, 5.705302, 38.516763], [5.359917, 5.724881, 46.65198], [3.257014, 2.801629, 30.393633], [3.25355, 2.821208, 38.52885], [3.250086, 2.840787, 46.664067], [-0.000866, 5.737895, 24.301932], [-0.00433, 5.757474, 32.437149], [-0.007794, 5.777053, 40.572366], [2.865634, 2.871395, 24.301932], [2.86217, 2.890974, 32.437149], [2.858706, 2.910553, 40.572366], [2.8665, 2.8665, 0.0], [-0.002598, 5.747684, 28.36954], [-0.006062, 5.767263, 36.504757], [-0.009526, 5.786842, 44.639974], [2.863902, 2.881184, 28.36954], [2.860438, 2.900763, 36.504757], [2.856974, 2.920342, 44.639974], [2.888865, 5.590039, 26.351194], [2.885401, 5.609618, 34.486411], [2.881937, 5.629197, 42.621628], [5.694664, 2.732844, 26.35451], [5.6912, 2.752423, 34.489727], [5.687736, 2.772002, 42.624944], [2.842403, 0.152751, 22.25267], [2.838939, 0.17233, 30.387887], [2.835475, 0.191909, 38.523104], [2.832011, 0.211488, 46.658321], [0.03314, 3.029525, 30.384571], [0.029676, 3.049104, 38.519788], [0.026212, 3.068683, 46.655005]]}, "structure_after_relaxing_A": {"symbols": ["O", "O", "O", "O", "O", "O", "O", "O", "O", "O", "O", "O", "O", "O", "O", "O", "O", "O", "O", "O", "O", "O", "O", "O", "O", "O", "O", "O", "O", "O", "O", "O", "O", "Sc", "Sc", "Sc", "Sc", "Sc", "Sc", "Sc", "Sc", "Sc", "Sc", "Sc", "La", "La", "La", "La", "La", "La", "La", "La", "La", "La", "La", "O", "O", "O", "O", "O", "O", "O", "O", "O", "O", "O", "O", "O", "O", "O", "O", "O", "O", "O", "O", "O", "O", "O", "O", "O", "O", "O", "O", "O", "O", "O", "O", "O", "O", "O", "O", "O", "O", "O", "Zr", "Zr", "Zr", "Sn", "Sn", "Sn", "Sn", "Sn", "Sn", "Sn", "Sn", "Sn", "Sn", "Sr", "Sr", "Sr", "Sr", "Sr", "Sr", "Sr", "Sr", "Sr", "Sr", "Sr", "Sr", "Sr"], "cell": [[5.733, 0.0, 0.0], [0.0, 5.733, 0.0], [-0.011258, 0.063632, 48.707583]], "positions": [[1.192733, 1.764169, 48.436984], [1.182107, 1.69116, 7.6738], [1.179493, 1.692217, 15.764261], [4.048607, 1.17534, 8.521202], [4.042963, 1.171829, 16.615451], [1.689299, 4.610011, 48.44677], [1.684393, 4.55766, 7.6738], [1.682985, 4.558483, 15.769089], [4.550893, 4.04184, 8.521202], [4.548792, 4.044008, 16.623444], [0.517756, 0.168149, 2.029092], [0.56364, 0.175148, 10.121876], [0.555827, 0.178072, 18.208937], [2.34889, 3.00715, 2.018553], [2.30286, 3.041648, 10.121876], [2.313267, 3.029003, 18.208927], [1.17461, 1.702883, 4.454632], [1.182107, 1.69116, 12.569953], [1.132063, 1.71819, 20.60942], [4.036097, 1.168977, 3.629665], [4.048607, 1.17534, 11.72255], [4.045656, 1.185523, 19.824186], [1.697932, 4.568472, 4.442723], [1.684393, 4.55766, 12.569953], [1.617395, 4.500844, 20.595249], [4.563078, 4.028855, 3.634734], [4.550893, 4.04184, 11.72255], [4.533667, 4.039557, 19.863583], [5.170854, 5.556114, 6.072535], [5.16936, 5.557852, 14.170627], [3.427813, 2.691345, 6.071681], [3.43014, 2.691352, 14.170627], [3.375239, 2.774411, 22.30172], [0.035364, 0.001091, -0.044717], [0.0, 5.733, 8.097501], [-0.00411, 5.736145, 16.191971], [2.8665, 2.8665, 8.097501], [2.866158, 2.866027, 16.19395], [-0.010934, 5.732627, 4.042329], [0.0, 5.733, 12.146252], [0.00906, 5.733602, 20.222285], [2.880013, 2.870271, 4.057969], [2.8665, 2.8665, 12.146252], [2.835162, 2.857565, 20.231909], [2.886688, 5.53334, 2.010942], [2.921745, 5.503453, 10.121876], [2.91504, 5.504738, 18.22553], [5.679999, 2.637153, 2.014414], [5.677755, 2.636953, 10.121876], [5.674704, 2.644117, 18.230539], [2.810783, 0.228133, 6.070025], [2.811255, 0.229547, 14.170627], [0.05668, 3.095799, 6.070277], [0.055245, 3.096047, 14.170627], [0.043658, 3.092658, 22.169692], [1.212812, 1.686607, 23.944822], [1.245321, 1.664343, 32.167558], [1.241501, 1.682941, 40.300966], [4.075496, 1.245096, 24.629238], [4.085081, 1.271272, 32.70831], [4.080834, 1.290255, 40.843082], [4.07469, 1.257402, 0.411901], [1.621081, 4.476946, 23.974043], [1.639259, 4.510676, 32.165987], [1.635502, 4.530471, 40.299996], [4.493375, 4.093062, 24.631655], [4.479019, 4.117605, 32.70674], [4.475688, 4.136211, 40.841058], [4.478554, 4.086765, 0.414227], [0.390595, 0.093649, 26.362281], [0.357496, 0.096225, 34.492752], [0.352462, 0.117672, 42.636907], [2.448706, 2.960818, 26.340275], [2.467326, 2.980319, 34.480664], [2.458842, 3.00063, 42.613999], [1.252962, 1.629618, 28.675236], [1.246144, 1.649713, 36.796798], [1.247673, 1.675728, 44.940484], [4.116718, 1.271596, 28.07094], [4.109296, 1.287288, 36.206075], [4.105082, 1.313957, 44.33248], [1.615139, 4.49154, 28.672285], [1.61158, 4.514238, 36.80344], [1.615154, 4.535077, 44.943208], [4.472133, 4.138702, 28.073523], [4.474732, 4.151814, 36.212717], [4.468754, 4.173093, 44.335346], [5.297372, 5.579035, 22.293651], [5.366168, 5.683672, 30.379525], [5.363381, 5.705302, 38.516763], [5.332925, 5.706123, 46.653054], [3.26046, 2.802843, 30.393347], [3.25355, 2.821208, 38.52885], [3.28129, 2.833676, 46.672368], [-0.027486, 5.749724, 24.30289], [-0.00433, 5.757474, 32.437149], [-0.007632, 5.776605, 40.578929], [2.876043, 2.874226, 24.302827], [2.86217, 2.890974, 32.437149], [2.85783, 2.910252, 40.573779], [2.846943, 2.872226, -0.023399], [0.002027, 5.748501, 28.370445], [-0.006062, 5.767263, 36.504757], [-0.014677, 5.791451, 44.657526], [2.861758, 2.878815, 28.371721], [2.860438, 2.900763, 36.504757], [2.861284, 2.923491, 44.635808], [2.894756, 5.576231, 26.376187], [2.885401, 5.609618, 34.486411], [2.880856, 5.629497, 42.623847], [5.689569, 2.728665, 26.375779], [5.6912, 2.752423, 34.489727], [5.686909, 2.770721, 42.625838], [2.820251, 0.187378, 22.202522], [2.840558, 0.171938, 30.395345], [2.835475, 0.191909, 38.523104], [2.829272, 0.222074, 46.64882], [0.033469, 3.030991, 30.393261], [0.029676, 3.049104, 38.519788], [0.039417, 3.096133, 46.647194]]}}, "run_times": ["r²SCAN relaxation of a strained layer in the DFT code, 4 runs (20 atoms): 43 to 61 s each on 16 vCPUs (AMD EPYC, Intel Xeon).", "r²SCAN bands and permittivity of a strained layer in the DFT code, 2 runs (20 atoms): 61 to 90 s each on 16 vCPUs (AMD EPYC).", "r²SCAN, HSE06, dielectric-dependent hybrid and spin–orbit levels of a strained layer in the DFT code, 2 runs (20 atoms): 133 to 138 s each on 16 vCPUs (AMD EPYC).", "r²SCAN relaxation of the superlattice (120 atoms): 325 s on 16 vCPUs (AMD EPYC)."]}